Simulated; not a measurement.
{"formula": "Sr3Ga2P4", "space_group": "C2/c", "property": "point defect", "of": {"defect": "Ga on P's site", "site": ["P", "8f", 0.1194, 0.3231, 0.0224]}, "method": {"name": "r²SCAN supercell at one k-point, searched from several starting structures in PBEsol, corrected for its size, and set against HSE06's band edges", "program": "VASP 6.6.1, with our DFT code for the band edges and the permittivity, and pydefect 0.10.1 for the correction", "known_error": "This sort of defect wasn't checked systematically, but donors' levels deeper than 0.1 eV were 0.4 eV from measured ones on average, and anion vacancies' 0.6 eV; formation energies were 0.5 eV off for Schottky and Frenkel pairs, nearly all in halides, and a like calculation of neutral oxygen vacancies was 0.8 eV off."}, "notes": ["The remaining notes are on the crystal's structure and ground state.", "The gap in r²SCAN is typically 20 to 30% too narrow, by our tests."], "caution": "The crystal's structure or ground state is in some doubt; see the notes after the results.", "values": {"host_band_gap_eV": 1.77, "stable_charges": [2, 1, 0, -1, -2], "transition_levels": [{"charges": "+2/+1", "above_valence_band_eV": 0.12, "below_conduction_band_eV": 1.65}, {"charges": "+1/0", "above_valence_band_eV": 0.36, "below_conduction_band_eV": 1.42}, {"charges": "0/-1", "above_valence_band_eV": 0.7, "below_conduction_band_eV": 1.07}, {"charges": "-1/-2", "above_valence_band_eV": 1.44, "below_conduction_band_eV": 0.33}], "formation_energy_with_fermi_level_at_valence_band_top_eV": {"+2": 1.35, "+1": 1.47, "0": 1.83, "-1": 2.53, "-2": 3.97}, "formation_energy_with_fermi_level_in_mid_gap_eV": 1.64, "growth_for_these_energies": {"favours_the_defect": "most", "chemical_potentials_from_elements_at_0_K_eV": {"Ga": -0.17, "P": -1.0}, "in_equilibrium_with": ["solid Sr₃GaP₃", "solid SrGa₄ from the Materials Project"]}, "opposite_growth": {"chemical_potentials_from_elements_at_0_K_eV": {"Ga": -0.72, "P": -0.33}, "in_equilibrium_with": ["solid GaP from the Materials Project", "solid Sr₃P₄ from the Materials Project"], "adds_to_formation_energy_eV": 1.23}, "unpaired_electrons": {"+2": 0, "+1": null, "0": null, "-1": 1, "-2": 0}, "capture_of_a_carrier": {"charge_before": 0, "captures": "electron", "zero_phonon_line_eV": 1.08, "relaxation_energy_eV": 0.35, "mean_phonon_energy_meV": 22, "huang_rhys_factor": 15.9, "classical_barrier_to_nonradiative_capture_eV": 0.37, "emission_peak_if_radiative_eV": 0.72, "emission_width_at_300_K_eV": 0.33}}, "structure": {"cell": {"a": 13.201, "b": 10.219, "c": 6.661, "beta": 90.41}, "sites": [["Sr", "4e", 0, 0.1003, 0.25], ["Sr", "8f", 0.1235, 0.3712, 0.5393], ["Ga", "8f", 0.2037, 0.1205, 0.9174], ["P", "8f", 0.1194, 0.3231, 0.0224], ["P", "8f", 0.1581, 0.0817, 0.5757]], "relaxed_in": "r²SCAN", "starting_structure": "a calculated one from the Materials Project"}, "ground_state": {"method": "r²SCAN", "program": "our DFT code", "energy_above_hull_meV_per_atom": 0, "magnetic_order": "none"}, "notes_on_the_results": {"notes": ["Charges from +2 to −2 were calculated, in a supercell of 54 atoms whose images lie 10.2 Å apart. There, at one mean-value k-point, away from Γ, VASP relaxed 18 defect structures with PBEsol, and then, with r²SCAN, the best at each charge that the defect held. A relaxation stops, often at its first step in the second functional, once it is predicted to gain under 4 meV more in the first or 8 meV in the second, and that gain is counted. One that runs out of steps may have up to 50 meV left. The size correction (after Kumagai and Oba) uses a static permittivity of 14.8 to 18.5 by axis. Of two sites it is on the one that is lowest at a charge of −2, by 0.46 eV in PBEsol. Its other charges were started only there, and on another site its levels may differ.", "Aligned by the mean electrostatic potential, HSE06's valence-band top lies 0.24 eV below r²SCAN's, and its conduction-band bottom 0.11 eV above r²SCAN's, whose gap is 1.42 eV with the supercell's settings. Unless it is said below, a deep level stays put while those edges move, so its depth changes by that edge's shift.", "At a charge of −2, it has 2 Ga at 2.47 Å and 5 Sr at 3.03 to 3.34 Å, where P had 2 Ga at 2.45 Å and 5 Sr at 3.13 to 3.48 Å. At a charge of −1, with one unpaired electron and 50% of the atoms' spin on one Ga, it has 2 Ga at 2.50 Å and 5 Sr at 3.12 to 3.48 Å, where P had 2 Ga at 2.45 Å and 5 Sr at 3.13 to 3.48 Å. At a charge of 0, with two unpaired electrons and 42% of the atoms' spin on one Ga, it has 2 Ga at 2.49 to 2.54 Å and 5 Sr at 3.18 to 3.53 Å, where P had 2 Ga at 2.45 Å and 5 Sr at 3.13 to 3.48 Å. At a charge of +1, with one unpaired electron and 50% of the atoms' spin on one Ga, it has 2 Ga at 2.48 to 2.51 Å and 4 Sr at 3.22 to 3.48 Å, where P had 2 Ga at 2.45 Å and 4 Sr at 3.13 to 3.27 Å. At a charge of +2, it has 2 Ga at 2.42 Å, 1 P at 2.82 Å and 2 Sr at 3.30 to 3.41 Å, where P had 2 Ga at 2.45 Å and 4 Sr at 3.13 to 3.27 Å (of which 2 Sr are now 3.85 to 3.92 Å away), and lies 0.6 Å off the site.", "At a charge of 0 the defect can capture an electron from the conduction-band bottom, which frees 1.08 eV. The atoms then move, by 3.1 amu^½ Å in mass-weighted distance, and give 0.35 eV to phonons, so the emission peaks at 0.72 eV. Of that relaxation, 0.10 eV is the correction for the cell's size, mostly for the ions' polarisation beyond it. The motion and its forces are only those within the cell. By the forces that set off that motion, the phonons' mean energy is 22 meV, and so the Huang–Rhys factor is 16. That makes the band 0.21 eV wide at half its height in the cold, and 0.33 eV at 300 K. The two states' parabolas cross 0.37 eV up, which is the classical barrier to capture without light. Any error in HSE06's gap passes into these energies. Stiff modes rule the phonons' mean energy, so the Huang–Rhys factor is a lower bound. In our tests in GaN, this method's emission peaks were 0.15 to 0.9 eV too low.", "The spin isn't settled, since with three unpaired electrons the charge of +1 lies only about 0.13 eV higher than with one; and with no unpaired electrons the charge of 0 lies only about 0.12 eV higher than with two. That near the valence-band top, and at so high a charge, (+2/+1) may not lie in the gap at all, given the error of the correction for the cell's size.", "The level (+2/+1) lies inside r²SCAN's own valence band, and would leave the gap if it moved with that edge to HSE06's. The charge +1 is stable by only 0.12 eV, which is within this method's error, so it may not be stable at all. Each charge's spin was chosen at a k-point that splits degenerate levels, and in PBEsol unless another came close there, so a higher one may be the true one. Only the nearest neighbours are listed, so longer bonds may be left out.", "The remaining notes are on the crystal's structure and ground state.", "Learned potentials relaxed some other structures of this formula and put them higher, and DFT didn't calculate them, so one may still be lower."]}, "run_times": {"this_property": ["Our DFT code, r²SCAN single point (18 atoms, 24 k-points): 11 s on 4 vCPUs (AMD EPYC).", "Our DFT code, HSE06 single point with band energies (18 atoms, 36 k-points, bands at 4 k-points): 2.8 min on 32 vCPUs (AMD EPYC).", "Our DFT code, r²SCAN single point with band energies (18 atoms, 50 k-points, bands at 4 k-points): 15 s on 4 vCPUs (AMD EPYC).", "Our DFT code, r²SCAN DFPT Γ-point phonons, permittivity and Born charges with their ground state (18 atoms, 32 k-points, further k-points of its own for the field's response): 2.4 min on 16 vCPUs (AMD EPYC).", "pydefect, finite-size charge corrections, 22 runs: 2 to 3 s each on 4 vCPUs (AMD EPYC), summing to 59 s.", "Its runs, timed or not, include those on the perfect crystal, and any on an element, but not those behind its hull of competing phases."]}}